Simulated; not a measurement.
{"formula": "CmAtBr2", "space_group": "C2/m", "property": "refractive index and optical absorption", "method": {"name": "r²SCAN+rVV10 by independent particles, moved to HSE06's gap, without excitons, local fields, phonons or spin–orbit coupling", "program": "dft", "known_error": "We have no test on magnets, and in our tests on 54 other crystals with direct gaps over 1.2 eV, it missed the refractive index measured below the gap by 3% on average."}, "notes": ["Spin–orbit coupling, which is left out, narrows the band gap by an estimated 0.77 eV, and may move the onsets by as much. A solar cell's efficiency could be far from this one.", "The onsets share the error of HSE06's gap. We have no test on such magnets, and in our tests on four magnetic dioxides of actinides HSE06 missed the measured gap by 0.3 eV on average.", "The remaining notes are on the crystal's structure and ground state.", "Nearly all the compounds of At and Cm from which the hull is built are copies of like elements' compounds, so a missing competing phase is likelier than usual.", "Spin–orbit coupling, left out unless a result names it, is strong in At. In our r²SCAN tests it raised four astatides' formation energies by 0.2 eV per At atom, lowered KAtF₄'s by as much, and narrowed the astatides' gaps by up to 0.9 eV.", "The gap of a halide in r²SCAN+rVV10 is typically 25 to 35% too narrow, by our tests.", "With spin–orbit coupling a gap in r²SCAN+rVV10 is usually too narrow, so it needn't be nearer the real one than the gap without.", "r²SCAN+rVV10 can choose the wrong magnetic order, or give one to a crystal that really has none."], "values": {"refractive_index_at_long_wavelengths": 1.96, "electronic_permittivity": 3.86, "refractive_index_at_589_nm": 2.02, "refractive_index_at_589_nm_by_polarisation": {"at 32° from c": 1.95, "at 46° from a": 2.05, "along b": 2.06}, "birefringence_at_long_wavelengths": 0.092, "birefringence_at_589_nm": 0.109, "abbe_number": 23, "onset_of_direct_absorption_at_1_per_μm_eV": 4.29, "onset_above_band_gap_eV": 0.43, "onset_of_direct_absorption_at_10_per_μm_eV": 4.43, "direct_absorption_at_589_nm_per_μm": 0, "efficiency_of_an_ideal_solar_cell_0.5_μm_thick_by_direct_absorption_percent": 0.0}, "structure": {"cell": {"a": 7.19, "b": 13.418, "c": 6.893, "beta": 104.36}, "sites": [["Cm", "4g", 0, 0.1673, 0], ["At", "4i", 0.235, 0, 0.2816], ["Br", "8j", 0.2678, 0.1836, 0.7572]], "relaxed_in": "r²SCAN+rVV10", "starting_structure": "a guess, made by putting other elements into another crystal's structure, with its cell estimated from like compounds, by learned potentials and a fit to DFT's volumes"}, "ground_state": {"method": "r²SCAN+rVV10", "program": "dft", "energy_above_hull_meV_per_atom": 41, "magnetic_order": "antiferromagnetic"}, "notes_on_the_results": {"notes": ["Every transition is moved up by 1.32 eV, which makes the least direct gap 4.18 eV, as in HSE06. The band gap in HSE06 is 3.85 eV, and without phonons nothing is absorbed between the two.", "The transition across r²SCAN+rVV10's least direct gap, at Γ, is weak: its Kane energy 2|p|²/m is 0.07 eV, as a mean over polarisations. That is summed over the 2 transitions within about 0.03 eV of the lowest. The first transition at that point whose mean Kane energy is 1 eV or more lies 1.43 eV higher.", "The polarisations' onsets lie close together: their spread, from where one reaches 1 per μm to where all do, is 0.07 eV.", "Up to 11 eV, the mean ε₂, smoothed by 0.1 eV, has 5 peaks, of which the lowest in energy and the most prominent are 1.7 at 4.6 eV, 4.3 at 5.8 eV, 4.7 at 7.0 eV and 5.3 at 8.9 eV.", "In a magnet one shift for all transitions is crude, and those within an ion's own shell, which colour many such crystals, are missing. Local fields would lower the index and the absorption most for light polarised perpendicular to its layers. In our tests on four layered semiconductors, that index less the one within the layers was 0.2 to 0.6 too high, so a large birefringence may be half the real one, and a small one many times too small or of the wrong sign. If p, d or f levels of Cm and At form a band edge, spin–orbit coupling mixes them, which can brighten a weak or forbidden transition, though not one that parity forbids. r²SCAN+rVV10 misplaces the f levels of Cm, so the transitions from or to them are unreliable."]}, "run_times": {"this_property": ["HSE06 single point with band energies (8 atoms, 3×3×3 k-mesh, bands at 7 k-points, spin-polarised): 7.2 min on 16 vCPUs (Intel Xeon).", "r²SCAN+rVV10 single point with independent-particle optics, 2 runs (8 atoms, 120 k-points, spin-polarised): 81 s (1 k-point for the optics, 46 empty bands) and 7.6 min (78 empty bands, k·p interpolation between the k-points) on 16 vCPUs (Intel Xeon).", "Together these used 4.3 vCPU-hours."]}}